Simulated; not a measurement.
{"formula": "Al3O3(PO4)", "space_group": "R3m", "property": "Seebeck coefficient against doping and temperature", "of": {"carriers": "holes"}, "method": {"name": "Boltzmann equation at a constant relaxation time, on HSE06's bands with spin–orbit coupling, as our own script fitted them to its levels and r²SCAN's", "program": "The DFT code and BoltzTraP2 26.3.1", "known_error": "In our only tests with gaps over 1 eV in r²SCAN, on three oxides and TiCoSb, whose gaps reach 2.2 eV, it fell short of all 14 measured coefficients, typically by a third."}, "notes": ["BoltzTraP2 interpolated the bands from 155 k-points that symmetry leaves distinct, and misses further points near the edges by about 2 meV.", "Each mass is that of one parabolic band with as many holes and the same conductivity or Seebeck coefficient.", "The values without an axis are for grains of all orientations side by side.", "While one sign of carrier conducts, the coefficient depends on how the relaxation time changes with energy, and not on its length. The second set of values has scattering in proportion to the density of states, which in doped crystals missed measurements by more, nearly always falling short, and sometimes had the wrong sign.", "Doping only moves the Fermi level in the static crystal's bands, which is crude at 10²¹ per cm³. Phonon drag and polarons are left out, and whether the crystal can be so doped or so heated isn't calculated.", "The remaining notes are on the crystal's structure and ground state.", "The gap in r²SCAN is typically 20 to 30% too narrow, by our tests."], "caution": "Some of these results are doubtful; see the notes after them.", "structure": {"cell": {"a": 7.701, "c": 6.509}, "sites": [["Al", "9b", 0.1272, 0.8728, 0], ["P", "3a", 0, 0, 0.5832], ["O", "3a", 0, 0, 0.8266], ["O", "9b", 0.2063, 0.7937, 0.7723], ["O", "9b", 0.2245, 0.7755, 0.188]], "relaxed_in": "r²SCAN", "starting_structure": "a calculated one, made by putting other elements into a structure from the Materials Project or the Crystallography Open Database and relaxing it with the learned potential PET-OMat"}, "values": {"net_doping_per_cm3": [1e+18, 1e+19, 1e+20, 1e+21], "seebeck_coefficient_microvolt_per_K": {"300 K": [731, 533, 336, 153], "600 K": [813, 615, 417, 223], "900 K": [858, 659, 461, 265]}, "seebeck_coefficient_with_scattering_by_density_of_states_microvolt_per_K": {"300 K": [675, 477, 282, 107], "600 K": [760, 562, 364, 172], "900 K": [808, 610, 412, 216]}, "seebeck_coefficient_by_axis_microvolt_per_K": {"a": {"300 K": [735, 537, 340, 157], "600 K": [823, 625, 427, 234], "900 K": [872, 673, 475, 279]}, "c": {"300 K": [725, 527, 330, 147], "600 K": [799, 601, 403, 208], "900 K": [834, 636, 438, 240]}}, "conductivity_over_relaxation_time_1e18_per_ohm_m_s": {"300 K": [0.0098, 0.098, 0.97, 9.4], "600 K": [0.0081, 0.081, 0.81, 7.7], "900 K": [0.0065, 0.065, 0.65, 6.2]}, "conductivity_over_relaxation_time_by_axis_1e18_per_ohm_m_s": {"a": {"300 K": [0.0083, 0.083, 0.83, 8.1], "600 K": [0.0073, 0.073, 0.72, 7.0], "900 K": [0.0061, 0.061, 0.61, 5.9]}, "c": {"300 K": [0.013, 0.13, 1.3, 12], "600 K": [0.0099, 0.099, 0.98, 9.2], "900 K": [0.0072, 0.072, 0.72, 6.8]}}, "fermi_level_below_the_valence_band_top_eV": {"300 K": [-0.16, -0.1, -0.03, 0.04], "600 K": [-0.37, -0.25, -0.13, 0.0], "900 K": [-0.61, -0.43, -0.25, -0.07]}, "conductivity_mass_in_electron_masses": {"300 K": [2.9, 2.9, 2.9, 3.0], "600 K": [3.5, 3.5, 3.5, 3.6], "900 K": [4.3, 4.3, 4.4, 4.5]}, "seebeck_mass_in_electron_masses": {"300 K": [6.3, 6.3, 6.3, 6.3], "600 K": [6.0, 6.0, 5.9, 5.9], "900 K": [5.6, 5.6, 5.6, 5.5]}, "highest_power_factor_over_relaxation_time_1e10_W_per_m_K2_s": {"300 K": 22, "600 K": 39, "900 K": 44}, "doping_at_that_power_factor_per_cm3": {"300 K": 1e+21, "600 K": 1e+21, "900 K": 1e+21}, "seebeck_coefficient_at_that_power_factor_microvolt_per_K": {"300 K": 153, "600 K": 223, "900 K": 265}, "gap_of_these_bands_eV": 7.41}, "ground_state": {"method": "r²SCAN", "program": "dft", "energy_above_hull_meV_per_atom": 18, "magnetic_order": "none"}, "notes_on_the_results": {"notes": ["The bands are r²SCAN's, corrected by a fit to HSE06's own levels at 60 k-points. Near the edges the fit misses a point that is left out of it by about 2 meV, on average.", "The bands have a gap of 7.41 eV, against a gap of 6.28 eV in r²SCAN with spin–orbit coupling.", "Within 0.3 eV of their top, the valence bands have maxima at the zone-boundary point k = (0.5, 0, 0.5) (3 valleys), at Γ (one valley, 0.08 eV lower) and at a point near k = (0, 0, 0.5) (2 valleys, in one spin–orbit branch, 0.18 eV lower). Here k is in the reciprocal axes of the conventional cell. Valleys with a barrier of under 15 meV between them count as one. Where the coupling parts the spins, a valley that is named for a point may lie beside it.", "The highest power factor is sought among the dopings of 10¹⁷ to 10²¹ per cm³ that give the coefficient the carriers' own sign, and leave the Fermi level within 0.5 eV of the gap. At 300, 600 and 900 K it is still rising at one of those limits."]}, "run_times": {"this_property": ["r²SCAN+SOC single point with band energies, 3 runs (11 atoms, 100 k-points): from 7 s (bands at 22 k-points) to 16 s (bands at 121 k-points) on 16 vCPUs, summing to 37 s.", "r²SCAN+SOC single point with band energies (11 atoms, 100 k-points, bands at 12 k-points): 14 s on 4 vCPUs (AMD EPYC).", "Gaussian-process model of a hybrid's correction to the bands, 3 runs: 2 s each on 4 vCPUs (Intel Xeon), summing to 6 s.", "HSE06+SOC single point with band energies, 2 runs (11 atoms, 54 k-points, light settings): 60 s (bands at 20 k-points) and 94 s (bands at 28 k-points) on 16 vCPUs (AMD EPYC).", "BoltzTraP2, band interpolation and Boltzmann transport (11 atoms, 14 bands, 155 irreducible k-points): 8 s on 4 vCPUs (Intel Xeon).", "BoltzTraP2, band interpolation and search for valleys (11 atoms, 14 bands, 155 irreducible k-points): 4 s on 4 vCPUs (AMD EPYC).", "Together these used 53 vCPU-minutes."]}}